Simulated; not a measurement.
{"formula": "LiTmSn", "space_group": "P6_3mc", "property": "optical response and colour of a metal", "method": {"name": "r²SCAN", "program": "our DFT code", "known_error": "In our tests on 21 metals, its reflectance near 633 nm missed the measured one by 4 percentage points in the median, but by 19 to 28 in copper, TiN and AuAl₂, and in an earlier test by 38 in VN."}, "notes": ["The spectrum is that of independent particles, without local fields or spin–orbit coupling. The free electrons' damping isn't calculated, but taken as 0.1 eV. The transitions between bands are smeared by 0.1 eV, and their lifetimes, which would smooth peaks and dips, are left out.", "A reflectance is a flat surface's at normal incidence, and the colour is that of its mirror reflection in daylight. They and ε are means over polarisations. The film is free-standing and has that mean ε, and the sunlight is AM1.5G. The sphere is far smaller than the wavelength, and a value for a range is a mean over photon energy.", "The 4f electrons of Tm are held in the core, so every transition from or to them is missing.", "The lowest plasmon is taken as the first energy at which ε₁ rises through zero with an ε₂ under 2, or under 5 if that zero is sharp. The strongest peak of energy loss can lie far higher. Over 8 eV ε₁ often grazes zero, so the plasmon can be many eV wide, and another zero could have counted. Its energy hasn't been tested against measurement.", "The remaining notes are on the crystal's structure and ground state.", "Tm is calculated as trivalent, with its 4f electrons held in the core, so their moment and levels are left out. Its PAW file is pslibrary's, regenerated with an added f projector that was set by agreement with VASP.", "The ground state's values with spin–orbit coupling are our DFT code's without it, plus the changes that VASP finds in r²SCAN, since our DFT code can't add it with our PAW files that hold 4f electrons in the core."], "caution": "The crystal's structure or ground state is in some doubt; see the notes after the results.", "structure": {"cell": {"a": 9.255, "c": 7.195}, "sites": [["Li", "2b", "1/3", "2/3", 0], ["Li", "6c", 0.1668, 0.8332, 0.384], ["Tm", "2a", 0, 0, 0.1744], ["Tm", "6c", 0.4884, 0.5116, 0.6809], ["Sn", "2b", "1/3", "2/3", 0.4165], ["Sn", "6c", 0.1667, 0.8333, 0.9438]], "relaxed_in": "r²SCAN", "starting_structure": "a calculated one from the Materials Project"}, "values": {"unscreened_plasma_energy_of_free_electrons_eV": 1.99, "least_unscreened_plasma_energy_over_polarisations_eV": 1.79, "polarisation_of_plasmon_and_onset": "across c", "lowest_plasmon_eV": 13.58, "interband_onset_eV": null, "reflectance_percent": {"450 nm": 41, "550 nm": 50, "633 nm": 55, "650 nm": 55}, "permittivity_at_633_nm": {"ε1": 3.0, "ε2": 27}, "interband_ε2": {"0.5 eV": 16, "0.75 eV": 8.6, "1 eV": 14, "1.25 eV": 14, "1.5 eV": 18, "2 eV": 26, "3 eV": 10, "5 eV": 8.8}, "colour_CIELAB": {"L*": 77, "a*": 1, "b*": 10, "C*": 10}, "sunlight_absorbed_by_an_opaque_piece_percent": 52, "daylight_through_a_10_nm_film_percent": 26, "width_of_hyperbolic_range_eV": 0.0, "absorption_of_a_small_sphere_in_water_um2_per_um3": {"400 to 700 nm": 17, "700 to 1350 nm": 3.7}, "mean_interband_ε2_from_800_to_2500_nm": 13}, "ground_state": {"method": "r²SCAN", "program": "our DFT code", "energy_above_hull_meV_per_atom": 0, "magnetic_order_without_4f_moments": "none"}, "notes_on_the_results": {"notes": ["The free electrons' plasma energy is 1.99 eV (2.1 across c and 1.8 along c). The plasmon is given for light polarised across c, where the crystal conducts best. That polarisation's ε₁ first rises through zero at 0.62 eV, but with an ε₂ of 10 that is too damped to count as a plasmon. The lowest zero that is sharp, or has little loss, is the plasmon at 13.58 eV.", "Up to 8 eV, the mean ε₂ of the transitions between bands has local peaks of 28 at 1.9 eV and 11 at 4.4 eV. For light polarised across c, the ε₂ of the transitions between bands is already over 1 at 0.3 eV, the lowest energy that is looked at, so no onset is given. A clear window, in which it stays under 1 just above the plasmon, is looked for only where the plasmon lies under 5 eV.", "At 633 nm, by axis, ε is 2.1 + 19i across c and 4.8 + 42i along c. Depending on the polarisation, it reflects 51% across c and 63% along c, a contrast of 12 points.", "The absorption of a small sphere of it in water has no strong, clear peak between 0.5 and 5 eV, but rises to 57 μm² per μm³ by 5 eV. The sphere's plasmon needs ε₁ near −3.5 and a small ε₂.", "From 2.15 eV to 2.84 eV, ε₁ is negative for one polarisation and positive for another, and that is the widest of several such stretches. But to count as hyperbolic it has to be larger in size than ε₂ in both, and no such range is 0.05 eV wide. Within that stretch it comes nearest at 2.67 eV, where ε is 1.8 + 10i across c and −1.9 + 11i along c.", "The remaining notes are on the crystal's structure and ground state.", "The ground state's bands, in r²SCAN, touch or overlap only slightly, and that functional can close a real gap."]}, "run_times": {"this_property": ["Our DFT code, r²SCAN single point with independent-particle optics (24 atoms, 150 k-points, 303 bands, k·p interpolation between the k-points): 97 s on 16 vCPUs (AMD EPYC)."]}}